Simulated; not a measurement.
{"formula": "Sr11Bi10", "space_group": "I4/mmm", "property": "magnetic moments under pressure", "method": {"name": "r²SCAN+rVV10, from cells of slightly less and more volume with the shape and atoms relaxed, at 0 K", "program": "dft", "known_error": "In our tests of r²SCAN on three strongly magnetic metals, the net moment's fall with pressure was within 12% of the measured one in two of them, but three times too small in YFe₂, and in 29 crystals whose d ln m/d ln V was 1 or more, another meta-GGA found no magnetic order in half, and typically differed by a factor of two in the rest."}, "notes": ["The values leave out spin–orbit coupling."], "caution": "Some of these results are doubtful; see the notes after them.", "values": {"log_moment_slope_with_log_volume": null, "hydrostatic_bulk_modulus_GPa": 35.0}, "structure": {"cell": {"a": 12.833, "c": 18.338}, "sites": [["Sr", "4e", 0, 0, 0.3377], ["Sr", "8h", 0.1657, 0.1657, 0], ["Sr", "16n", 0, 0.2511, 0.1896], ["Sr", "16n", 0, 0.3392, 0.3966], ["Bi", "4d", 0, 0.5, 0.25], ["Bi", "4e", 0, 0, 0.1267], ["Bi", "8h", 0.3759, 0.3759, 0], ["Bi", "8i", 0.3489, 0, 0], ["Bi", "16m", 0.2068, 0.2068, 0.3254]], "relaxed_in": "r²SCAN+rVV10", "starting_structure": "a calculated one from the Materials Project"}, "ground_state": {"method": "r²SCAN+rVV10", "program": "dft", "energy_above_hull_meV_per_atom": 0, "magnetic_order": "ferromagnetic", "kind_of_order_is_decided_in_this_method": false}, "notes_on_the_results": {"notes": ["With 2% less and more volume (steps of 0.02 in ln V), and the shape and atoms relaxed, in the same magnetic order, the pressure changes by +0.73 and −0.67 GPa, which is a bulk modulus of 35.0 GPa. Each 1% of volume changes a by 0.31% and c by 0.38%.", "The moments are too weak for a slope, at 0.040 μB per atom. From the squeezed cell to the stretched one, the integral of the spin density's size is 0.041, 0.040 and 0.040 μB per atom.", "Its elastic constants didn't settle whether the structure is mechanically stable, and these results are for it with its symmetry kept.", "The remaining notes are on the crystal's structure and ground state.", "The magnetic order is undecided, since a rougher run with opposed spins, which are slight within the atomic spheres, ended near or below parallel spins and wasn't followed up. DFT often gives a metal weak moments that the real one lacks, so this one's may not be real.", "The moments vanish in a run with spin–orbit coupling, so the magnetic order that is given may exist only without it."]}, "run_times": {"this_property": ["r²SCAN+rVV10 relaxation in a fixed cell, 7 runs (42 atoms, 75 k-points, spin-polarised): from 96 s (3 steps) to 3.5 min (5 steps) on 16 vCPUs (AMD EPYC), summing to 17 min."]}}